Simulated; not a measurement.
{"formula": "VNiZn2", "space_group": "P4/mmm", "property": "Bader charges", "method": {"name": "r²SCAN, with Bader's analysis of the density", "program": "our DFT code", "known_error": "In our tests on over 100 crystals, our DFT code's and VASP's mean charges of an element differed by 0.01 e in the median, and by about 0.3 e at most, in perchlorates, where our DFT code's match a calculation with all the electrons."}, "notes": ["A Bader charge is not an oxidation state: in a salt it's usually smaller, and in an alloy it also counts how the atoms share the space.", "Our own script averages the atoms' charges, and gives any maximum of the density on a bond between two like atoms of a non-metal or metalloid to those atoms.", "Electrons between the atoms, as in an electride, count as an atom's unless the density has a maximum there."], "caution": "The crystal's structure or ground state is in some doubt; see the notes after the results.", "values": {"mean_charges_e": {"V": 0.6, "Ni": -0.26, "Zn": -0.17}, "mean_basin_volumes_Å3": {"V": 12.4, "Ni": 12.2, "Zn": 13.3}}, "structure": {"cell": {"a": 2.656, "c": 7.259}, "sites": [["V", "1a", 0, 0, 0], ["Ni", "1b", 0, 0, 0.5], ["Zn", "2h", 0.5, 0.5, 0.274]], "relaxed_in": "r²SCAN", "starting_structure": "a calculated one from the Alexandria database"}, "ground_state": {"method": "r²SCAN", "program": "our DFT code", "energy_above_hull_meV_per_atom": 23, "magnetic_order": "antiferromagnetic"}, "notes_on_the_results": {"notes": ["The remaining notes are on the crystal's structure and ground state.", "Only some starts reach its moments, and DFT often gives such a metal moments that the real one lacks, so this one's may not be real."]}, "run_times": {"this_property": ["Our DFT code, r²SCAN single point with Bader charges (8 atoms, 1,125 k-points, spin-polarised): 67 s on 4 vCPUs (Intel Xeon)."]}}